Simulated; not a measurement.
{"formula": "CoNi3Cu", "space_group": "R3m", "property": "electric field gradients and quadrupole couplings", "method": {"name": "r²SCAN", "program": "our DFT code", "known_error": "In our tests on 74 crystals, none a known magnet or with a U, 83 quadrupole couplings lay typically 10% from the measured ones, but small ones can be far off, and in four salts with nearly degenerate d orbitals Fe's Mössbauer splittings were mostly 1.6 to 3 times too large."}, "notes": ["The gradients are for atoms at rest. Vzz is the tensor's principal value of largest size. A coupling is the size of eQVzz/h, for the isotope's tabulated quadrupole moment Q (Stone, IAEA, INDC(NDS)-0833, 2021). A site's number counts its element's sites in the structure's order.", "The gradients are those of the magnetic state, whose order, uneven filling of the orbitals or slight distortion can give a site a gradient or an asymmetry that the structure's symmetry forbids. Where it makes a site's atoms differ, the largest is given. An NQR line leaves out the hyperfine field of that order, which would split it.", "The remaining notes are on the crystal's structure and ground state.", "r²SCAN puts the magnetic metals Cr, Fe and Co too low in energy beside many of their compounds, so one that has been made can seem unstable, most of all where that element is among its competing phases.", "r²SCAN can give a metal moments that are too large, or that the real one lacks, and can choose the wrong order."], "caution": "Some of these results are doubtful; see the notes after them.", "values": {"sites": {"Co": {"Vzz_1e21_V_per_m2": 2.61, "asymmetry": 0.0, "isotope": "59Co", "quadrupole_coupling_size_MHz": 26.5, "highest_NQR_line_MHz": 5.69}, "Ni1": {"Vzz_1e21_V_per_m2": -2.45, "asymmetry": 0.0, "isotope": "61Ni", "quadrupole_coupling_size_MHz": 9.6, "highest_NQR_line_MHz": 4.8}, "Ni2": {"Vzz_1e21_V_per_m2": -0.09, "asymmetry": 0.0, "isotope": "61Ni", "quadrupole_coupling_size_MHz": 0.354, "highest_NQR_line_MHz": 0.177}, "Ni3": {"Vzz_1e21_V_per_m2": 0.61, "asymmetry": 0.0, "isotope": "61Ni", "quadrupole_coupling_size_MHz": 2.37, "highest_NQR_line_MHz": 1.19}, "Cu": {"Vzz_1e21_V_per_m2": -0.2, "asymmetry": 0.0, "Vzz_axis": "along c", "isotope": "63Cu", "quadrupole_coupling_size_MHz": 1.06, "highest_NQR_line_MHz": 0.529}}}, "structure": {"cell": {"a": 2.465, "c": 30.481}, "sites": [["Co", "3a", 0, 0, 0], ["Ni", "3a", 0, 0, 0.2014], ["Ni", "3a", 0, 0, 0.3992], ["Ni", "3a", 0, 0, 0.6008], ["Cu", "3a", 0, 0, 0.8007]], "relaxed_in": "r²SCAN", "starting_structure": "a calculated one from the Alexandria database"}, "ground_state": {"method": "r²SCAN", "program": "our DFT code", "energy_above_hull_meV_per_atom": 32, "magnetic_order": "ferromagnetic", "kind_of_order_is_decided_in_this_method": false}, "notes_on_the_results": {"notes": ["At Cu, a coarser mesh of k-points changes the gradient by 9%.", "By Löwdin's projections, Cu's d orbitals hold 9.77 electrons, and dxy + dx²−y² − (dxz + dyz)/2 − dz² is +0.01, with z along the axis of Vzz. These counts move charge from anions to cations, so they compare only between sites with like neighbours, and to about 0.03 electron. A positive imbalance makes Vzz more positive, but uneven p orbitals, which aren't counted, often outweigh it.", "The gradient at Ni1, Ni2 and Ni3 is less sure than the known error says. In our repeats of gradients over 0.3 × 10²¹ V/m² that passed our other checks, our DFT code's and VASP's sizes differed by over a quarter at 17 of 48 sites of Ni and 12 of 44 of Ir, against 4% of all others.", "At Co, Ni1, Ni2 and Ni3, a coarser mesh of k-points may change the gradient by up to a quarter, or by 0.04 × 10²¹ V/m² where it is small.", "The remaining notes are on the crystal's structure and ground state.", "The magnetic order is undecided, since the lowest states are too close to rank with confidence."]}, "run_times": {"this_property": ["Our DFT code, r²SCAN single point with electric field gradients, 2 runs (5 atoms, spin-polarised): 77 s (4,563 k-points) and 2.1 min (8,575 k-points) on 16 vCPUs (AMD EPYC).", "Our DFT code, r²SCAN single point (5 atoms, 1,600 k-points, spin-polarised): 1.7 min on 4 vCPUs (AMD EPYC).", "Together these used 61 vCPU-minutes."]}}